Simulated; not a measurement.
{"formula": "NdCrOSe2", "space_group": "C2/m", "property": "surface energy and work function", "of": {"face": "(0 0 1)", "terminations": ["Se, with Cr at 0.24 Å beneath it as cut", "NdSe, with O at 1.15 Å beneath it as cut"]}, "method": {"name": "r²SCAN on a slab", "program": "our DFT code", "known_error": "In our r²SCAN tests on four faces of Fe and Ni, work functions were 0.25 to 1.0 eV too low, and Fe's mean surface energy matched measurement; other magnets' are untested."}, "notes": ["The slab was started in the crystal's magnetic order, and no other was tried at the face.", "The surface stress is rough: in our test on one face of a metal, it went from 0.8 to 1.9 N/m with the mesh and the thickness.", "The moments are sizes, for each element's outermost atoms, however deep those lie. Each is within a sphere whose radius is about 0.4 of its atom's shortest bond, so a change in that bond at the face changes the value by that alone.", "The cut breaks 13.3 Nd–Se (3.15 to 3.17 Å) and 4.4 Cr–Se (2.55 Å) bonds per nm², for the two new faces together.", "The slab's two sides differ, so its energy and stress are their means, and any pair of numbers is in the order of the terminations.", "The slab is bare and stoichiometric. A learned potential (PET-OMat) chose its cut and starting positions, from which r²SCAN relaxed it, with its middle held. A reconstruction may have been missed, and no other thickness was tried.", "The remaining notes are on the crystal's structure and ground state.", "Nd is calculated as trivalent, with its 4f electrons held in the core, so their moment and levels are left out. Its PAW file is pslibrary's, regenerated with an added f projector that was set by agreement with VASP.", "r²SCAN can give a metal moments that are too large, or that the real one lacks, and can choose the wrong order."], "caution": "The crystal's structure or ground state is in some doubt; see the notes after the results.", "values": {"mean_surface_energy_J_per_m2": 0.88, "work_function_eV": [5.63, 2.93], "mean_tensile_surface_stress_averaged_over_directions_N_per_m": 1.1, "outer_atoms_move_out_from_slab_middle_A": [{"Se": 0.0}, {"Nd": -0.18, "Se": 0.27}], "moment_within_spheres_of_topmost_atoms_μB": [{"Cr": 2.87}, {"Cr": 2.73}], "their_moment_within_spheres_in_the_crystal_μB": [{"Cr": 2.93}, {"Cr": 2.49}]}, "structure": {"cell": {"a": 11.726, "b": 3.841, "c": 8.253, "beta": 90.38}, "sites": [["Nd", "4i", 0.2291, 0, 0.3052], ["Cr", "2a", 0, 0, 0], ["Cr", "2d", 0, 0.5, 0.5], ["O", "4i", 0.3354, 0, 0.5574], ["Se", "4i", 0.0469, 0, 0.699], ["Se", "4i", 0.3597, 0, 0.9707]], "relaxed_in": "r²SCAN", "starting_structure": "a calculated one from the Open Quantum Materials Database", "slab": {"atoms": 40, "thickness_A": 16.5, "surface_cell": {"a": 3.84, "b": 11.73, "gamma": 90.0}}}, "ground_state": {"method": "r²SCAN", "program": "our DFT code", "energy_above_hull_meV_per_atom": 0, "magnetic_order_without_4f_moments": "antiferromagnetic", "kind_of_order_is_decided_in_this_method": false}, "notes_on_the_results": {"notes": ["The remaining notes are on the crystal's structure and ground state.", "The magnetic order is undecided, since the lowest states are too close to rank with confidence.", "The ground state's bands, in r²SCAN, touch or overlap only slightly, and that functional can close a real gap."]}, "run_times": {"this_property": ["The learned potential PET-OMat, first guess at the structure, which DFT may not use (20 atoms): 9 s on 4 vCPUs (Intel Xeon).", "The learned potential PET-OMat, screening and relaxations of candidate slabs, 5 runs: from 52 s (at most 96 atoms, 1 face) to 5.0 min (at most 96 atoms, 14 faces) on 16 vCPUs, summing to 11 min.", "Our DFT code, r²SCAN relaxation in a fixed cell, 4 runs (spin-polarised, cell with vacuum): from 3.0 min (40 atoms, 40 k-points, 6 steps) to 6.3 min (40 atoms, 30 k-points, 7 steps) on 16 vCPUs (Intel Xeon), summing to 18 min.", "Our DFT code, r²SCAN single point, 8 runs (spin-polarised): from 2.1 min (20 atoms, 600 k-points) to 7.7 min (60 atoms, 45 k-points, cell with vacuum) on 16 vCPUs (Intel Xeon), summing to 30 min.", "Together these used 16 vCPU-hours.", "These runs were for 4 cuts of its faces together."]}}